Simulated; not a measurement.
{"formula": "SrLaAgS3", "space_group": "Pnma", "property": "band gap under pressure", "method": {"name": "r²SCAN+rVV10, from cells of slightly less and more volume with the shape and atoms relaxed, at 0 K", "program": "dft", "known_error": "In our tests of r²SCAN on nine mostly stiff crystals without moments, the gap's dE/d ln V was on average 1.0 eV from the measured one and its dE/dP 7 meV per GPa, though a soft crystal's error per GPa can be many times that."}, "notes": ["The remaining notes are on the crystal's structure and ground state.", "r²SCAN+rVV10 puts Cu's and Ag's filled d levels too high, so such a compound's gap is typically 0.6 to 1.1 eV too narrow, and can close."], "values": {"gap_slope_with_pressure_meV_per_GPa": -36.0, "gap_slope_with_log_volume_eV": 1.82, "least_direct_gap_slope_with_log_volume_eV": 1.82, "hydrostatic_bulk_modulus_GPa": 50.7}, "structure": {"cell": {"a": 10.84, "b": 4.144, "c": 13.128}, "sites": [["Ag", "4c", 0.2321, 0.25, 0.2268], ["Sr", "4c", 0.2919, 0.25, 0.5001], ["La", "4c", 0.0165, 0.25, 0.7303], ["S", "4c", 0.0418, 0.25, 0.1175], ["S", "4c", 0.2571, 0.25, 0.8388], ["S", "4c", 0.4009, 0.25, 0.0964]], "relaxed_in": "r²SCAN+rVV10", "starting_structure": "a calculated one from the Open Quantum Materials Database"}, "ground_state": {"method": "r²SCAN+rVV10", "program": "dft", "energy_above_hull_meV_per_atom": 37, "band_gap_eV": 2.18, "magnetic_order": "none"}, "notes_on_the_results": {"notes": ["With 2% less and more volume (steps of 0.02 in ln V), and the shape and atoms relaxed, the pressure changes by +1.05 and −0.98 GPa, which is a bulk modulus of 50.7 GPa. Each 1% of volume changes a by 0.25%, b by 0.21% and c by 0.54%.", "The r²SCAN+rVV10 gap changes by −37 meV when squeezed and by +36 meV when stretched, so dE/d ln V is 1.82 eV and dE/dP is −36.0 meV per GPa.", "The gap stays direct, so the least direct gap has nearly the same slope."]}, "run_times": {"this_property": ["r²SCAN+rVV10 relaxation in a fixed cell, 8 runs (24 atoms, 72 k-points): from 21 s (1 step) to 46 s (3 steps) on 16 vCPUs, summing to 4.0 min.", "r²SCAN+rVV10 single point with band energies, 3 runs (24 atoms, 20 k-points, bands at 24 k-points): 9 to 22 s each on 16 vCPUs, summing to 40 s.", "Together these used 75 vCPU-minutes."]}}